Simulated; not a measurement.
{"series": "ZnO with n Zr on cation sites and n cation vacancies, in a cell of 48 formula units, stress-free", "what_changes": "the number n", "about": "These values are gathered from the members' own records, and the series may have further members that aren't given here. A pair of members is compared in the methods that have both. The methods disagree on it if two put it in opposite orders, each by more than any stated margin, and it's otherwise too close to tell if one is within that margin. Signs are counted likewise. A percentage is null where the mean size is within the margin. Agreement between methods doesn't show that they're right.", "quantities": [{"quantity": "the rock salt phase's energy over the wurtzite phase's, in meV per formula unit", "methods_and_checks": ["DFT, from structures that the learned potential PET-MAD proposed. Each semilocal functional has its own relaxations, and any other method is a single point on those of r²SCAN+rVV10. Rock salt's cations are always quasi-random. The nearest checks against measurements follow, for r²SCAN+rVV10. The dopant's share past which rock salt is lower than wurtzite, against where it first appears in films: 33% off on 4 values (mark 25%). This missed our marks. It's 49% against 35 to 40% in AlScN, 37% against 58% in ZnMgO, and 19% against 30% in AlCrN."], "members": [{"member": "n = 0 (Zn48O48)", "r²SCAN+rVV10": 151.7, "r²SCAN": 205.9, "PBEsol": 224.2, "LDA": 216.7, "HSE06": 263.4, "RPA@r²SCAN": 161.8}, {"member": "n = 1 (Zn46ZrO48)", "r²SCAN+rVV10": 112.4, "r²SCAN": 164.6, "PBEsol": 181.6, "LDA": 171.7, "HSE06": 217.8}, {"member": "n = 2 (Zn44Zr2O48)", "r²SCAN+rVV10": 74.2, "r²SCAN": 125.6, "PBEsol": 142.5, "LDA": 128.8, "HSE06": 177.0}], "agreement": {"margin": 2.0, "all methods": {"on_each_member's_sign": {"agree": 3, "disagree": 0}, "on_each_pair's_order": {"agree": 3, "disagree": 0}}, "r²SCAN against r²SCAN+rVV10": {"on_each_member's_sign": {"agree": 3, "disagree": 0}, "on_each_pair's_order": {"agree": 3, "disagree": 0}, "mean_difference": 52.6, "mean_absolute_difference_as_percent_of_the_mean_size": 46.6, "mean_absolute_difference_in_changes_between_members_as_percent_of_their_mean_size": 3.6}, "PBEsol against r²SCAN+rVV10": {"on_each_member's_sign": {"agree": 3, "disagree": 0}, "on_each_pair's_order": {"agree": 3, "disagree": 0}, "mean_difference": 70.0, "mean_absolute_difference_as_percent_of_the_mean_size": 62.1, "mean_absolute_difference_in_changes_between_members_as_percent_of_their_mean_size": 5.4}, "LDA against r²SCAN+rVV10": {"on_each_member's_sign": {"agree": 3, "disagree": 0}, "on_each_pair's_order": {"agree": 3, "disagree": 0}, "mean_difference": 59.6, "mean_absolute_difference_as_percent_of_the_mean_size": 52.9, "mean_absolute_difference_in_changes_between_members_as_percent_of_their_mean_size": 13.4}, "HSE06 against r²SCAN+rVV10": {"on_each_member's_sign": {"agree": 3, "disagree": 0}, "on_each_pair's_order": {"agree": 3, "disagree": 0}, "mean_difference": 107.0, "mean_absolute_difference_as_percent_of_the_mean_size": 94.6, "mean_absolute_difference_in_changes_between_members_as_percent_of_their_mean_size": 11.5}}}, {"quantity": "the wurtzite phase's gap, in eV", "methods_and_checks": ["DFT, from structures that the learned potential PET-MAD proposed. Each semilocal functional has its own relaxations, and any other method is a single point on those of r²SCAN+rVV10. The gap counts a defect's level. The nearest checks against measurements follow. The HSE06 gap, against AlScN, AlBN, AlYN and ZnMgO films: 12% off on 13 values (mark 10%); the changes are 39% off; 7 of 8 go the right way. This missed our marks."], "members": [{"member": "n = 0 (Zn48O48)", "r²SCAN+rVV10": 1.21, "r²SCAN": 1.26, "PBEsol": 0.72, "LDA": 0.81, "HSE06": 2.57, "G₀W₀@r²SCAN": 3.09}, {"member": "n = 1 (Zn46ZrO48)", "r²SCAN+rVV10": 1.09, "r²SCAN": 1.12, "PBEsol": 0.61, "LDA": 0.7, "HSE06": 2.37}, {"member": "n = 2 (Zn44Zr2O48)", "r²SCAN+rVV10": 1.04, "r²SCAN": 1.07, "PBEsol": 0.57, "LDA": 0.65, "HSE06": 2.29}], "agreement": {"margin": 0.03, "all methods": {"on_each_member's_sign": {"agree": 3, "disagree": 0}, "on_each_pair's_order": {"agree": 3, "disagree": 0}}, "r²SCAN against r²SCAN+rVV10": {"on_each_member's_sign": {"agree": 3, "disagree": 0}, "on_each_pair's_order": {"agree": 3, "disagree": 0}, "mean_difference": 0.0367, "mean_absolute_difference_as_percent_of_the_mean_size": 3.3, "mean_absolute_difference_in_changes_between_members_as_percent_of_their_mean_size": 11.8}, "PBEsol against r²SCAN+rVV10": {"on_each_member's_sign": {"agree": 3, "disagree": 0}, "on_each_pair's_order": {"agree": 3, "disagree": 0}, "mean_difference": -0.48, "mean_absolute_difference_as_percent_of_the_mean_size": 43.1, "mean_absolute_difference_in_changes_between_members_as_percent_of_their_mean_size": 11.8}, "LDA against r²SCAN+rVV10": {"on_each_member's_sign": {"agree": 3, "disagree": 0}, "on_each_pair's_order": {"agree": 3, "disagree": 0}, "mean_difference": -0.393, "mean_absolute_difference_as_percent_of_the_mean_size": 35.3, "mean_absolute_difference_in_changes_between_members_as_percent_of_their_mean_size": 5.9}, "HSE06 against r²SCAN+rVV10": {"on_each_member's_sign": {"agree": 3, "disagree": 0}, "on_each_pair's_order": {"agree": 3, "disagree": 0}, "mean_difference": 1.3, "mean_absolute_difference_as_percent_of_the_mean_size": 116.5, "mean_absolute_difference_in_changes_between_members_as_percent_of_their_mean_size": 64.7}}}, {"quantity": "the barrier to uniform reversal by the layered hexagonal structure, in meV per formula unit", "methods_and_checks": ["DFT, from structures that the learned potential PET-MAD proposed. Each semilocal functional has its own relaxations, and any other method is a single point on those of r²SCAN+rVV10. A barrier is its top over the starting state, so it leaves out the larger climb from any lower structure on the way. Barriers have no measured values. The nearest checks against measurements follow, for r²SCAN+rVV10. The steepest slope of a uniform reversal's energy against its polarisation, in stress-free cells, against alloy films' coercive fields: 4.0 times as large on 9 values (mark 50%). This missed our marks. In clamped AlScN it's 6 times. Films switch by nuclei and moving walls. That slope's relative changes, against those of coercive fields: the changes are 39% off; 12 of 14 go the right way. This met our marks."], "members": [{"member": "n = 0 (Zn48O48)", "r²SCAN+rVV10": 107.6, "r²SCAN": 118.8, "PBEsol": 121.7, "LDA": 124.4, "HSE06": 131.2, "RPA@r²SCAN": 106.7}, {"member": "n = 1 (Zn46ZrO48)", "r²SCAN+rVV10": 83.3, "r²SCAN": 92.8, "PBEsol": 95.7, "LDA": 97.7, "HSE06": 101.8}, {"member": "n = 2 (Zn44Zr2O48)", "r²SCAN+rVV10": 74.5, "r²SCAN": 83.6, "PBEsol": 86.6, "LDA": 88.0, "HSE06": 90.2}], "agreement": {"margin": 2.0, "all methods": {"on_each_member's_sign": {"agree": 3, "disagree": 0}, "on_each_pair's_order": {"agree": 3, "disagree": 0}}, "r²SCAN against r²SCAN+rVV10": {"on_each_member's_sign": {"agree": 3, "disagree": 0}, "on_each_pair's_order": {"agree": 3, "disagree": 0}, "mean_difference": 9.93, "mean_absolute_difference_as_percent_of_the_mean_size": 11.2, "mean_absolute_difference_in_changes_between_members_as_percent_of_their_mean_size": 6.3}, "PBEsol against r²SCAN+rVV10": {"on_each_member's_sign": {"agree": 3, "disagree": 0}, "on_each_pair's_order": {"agree": 3, "disagree": 0}, "mean_difference": 12.9, "mean_absolute_difference_as_percent_of_the_mean_size": 14.5, "mean_absolute_difference_in_changes_between_members_as_percent_of_their_mean_size": 6.0}, "LDA against r²SCAN+rVV10": {"on_each_member's_sign": {"agree": 3, "disagree": 0}, "on_each_pair's_order": {"agree": 3, "disagree": 0}, "mean_difference": 14.9, "mean_absolute_difference_as_percent_of_the_mean_size": 16.8, "mean_absolute_difference_in_changes_between_members_as_percent_of_their_mean_size": 10.0}, "HSE06 against r²SCAN+rVV10": {"on_each_member's_sign": {"agree": 3, "disagree": 0}, "on_each_pair's_order": {"agree": 3, "disagree": 0}, "mean_difference": 19.3, "mean_absolute_difference_as_percent_of_the_mean_size": 21.8, "mean_absolute_difference_in_changes_between_members_as_percent_of_their_mean_size": 23.9}}}, {"quantity": "the barrier on the lowest free path found, in meV per formula unit", "methods_and_checks": ["DFT, from structures that the learned potential PET-MAD proposed. Each semilocal functional has its own relaxations, and any other method is a single point on those of r²SCAN+rVV10. A barrier is its top over the starting state, so it leaves out the larger climb from any lower structure on the way. On a free path the rows of atoms needn't reverse in step, so its barrier depends on the cell's size. The main method is r²SCAN+rVV10. The other methods have only the saddle that is highest in the main one. Barriers have no measured values. The nearest checks against measurements follow, for r²SCAN+rVV10. The steepest slope of a uniform reversal's energy against its polarisation, in stress-free cells, against alloy films' coercive fields: 4.0 times as large on 9 values (mark 50%). This missed our marks. In clamped AlScN it's 6 times. Films switch by nuclei and moving walls. That slope's relative changes, against those of coercive fields: the changes are 39% off; 12 of 14 go the right way. This met our marks."], "members": [{"member": "n = 0 (Zn48O48)", "r²SCAN+rVV10": 66.9, "r²SCAN": 61.9, "PBEsol": 59.8, "LDA": 67.2, "HSE06": 55.7}, {"member": "n = 1 (Zn46ZrO48)", "r²SCAN+rVV10": 56.1, "r²SCAN": 50.1, "PBEsol": 48.0, "LDA": 56.2, "HSE06": 42.7}, {"member": "n = 2 (Zn44Zr2O48)", "r²SCAN+rVV10": 68.4, "r²SCAN": 61.4, "PBEsol": 58.4, "LDA": 67.8, "HSE06": 53.2}], "agreement": {"margin": 2.0, "all methods": {"on_each_member's_sign": {"agree": 3, "disagree": 0}, "on_each_pair's_order": {"agree": 2, "disagree": 0, "too_close_to_tell": 1}}, "r²SCAN against r²SCAN+rVV10": {"on_each_member's_sign": {"agree": 3, "disagree": 0}, "on_each_pair's_order": {"agree": 2, "disagree": 0, "too_close_to_tell": 1}, "mean_difference": -6.0, "mean_absolute_difference_as_percent_of_the_mean_size": 9.4, "mean_absolute_difference_in_changes_between_members_as_percent_of_their_mean_size": 16.3}, "PBEsol against r²SCAN+rVV10": {"on_each_member's_sign": {"agree": 3, "disagree": 0}, "on_each_pair's_order": {"agree": 2, "disagree": 0, "too_close_to_tell": 1}, "mean_difference": -8.4, "mean_absolute_difference_as_percent_of_the_mean_size": 13.2, "mean_absolute_difference_in_changes_between_members_as_percent_of_their_mean_size": 23.6}, "LDA against r²SCAN+rVV10": {"on_each_member's_sign": {"agree": 3, "disagree": 0}, "on_each_pair's_order": {"agree": 2, "disagree": 0, "too_close_to_tell": 1}, "mean_difference": -0.0667, "mean_absolute_difference_as_percent_of_the_mean_size": 0.5, "mean_absolute_difference_in_changes_between_members_as_percent_of_their_mean_size": 7.3}, "HSE06 against r²SCAN+rVV10": {"on_each_member's_sign": {"agree": 3, "disagree": 0}, "on_each_pair's_order": {"agree": 2, "disagree": 0, "too_close_to_tell": 1}, "mean_difference": -13.3, "mean_absolute_difference_as_percent_of_the_mean_size": 20.8, "mean_absolute_difference_in_changes_between_members_as_percent_of_their_mean_size": 32.5}}}, {"quantity": "the polarisation that reverses by the layered hexagonal structure, in μC/cm²", "methods_and_checks": ["DFT, from structures that the learned potential PET-MAD proposed. Each semilocal functional has its own relaxations, and any other method is a single point on those of r²SCAN+rVV10. The nearest checks against measurements follow, for r²SCAN+rVV10. The polarisation, against the remanent one of AlScN, AlBN, AlYN, AlGdN, GaScN and ZnMgO films: 7% off on 15 values (mark 10%); the changes are 37% off; 6 of 6 go the right way. This met our marks."], "members": [{"member": "n = 0 (Zn48O48)", "r²SCAN+rVV10": 85.4, "r²SCAN": 84.9, "PBEsol": 85.6, "LDA": 88.3}, {"member": "n = 1 (Zn46ZrO48)", "r²SCAN+rVV10": 79.5, "r²SCAN": 79.1, "PBEsol": 79.9, "LDA": 82.3}, {"member": "n = 2 (Zn44Zr2O48)", "r²SCAN+rVV10": 76.9, "r²SCAN": 76.7, "PBEsol": 77.7, "LDA": 80.1}], "agreement": {"margin": 0.3, "all methods": {"on_each_member's_sign": {"agree": 3, "disagree": 0}, "on_each_pair's_order": {"agree": 3, "disagree": 0}}, "r²SCAN against r²SCAN+rVV10": {"on_each_member's_sign": {"agree": 3, "disagree": 0}, "on_each_pair's_order": {"agree": 3, "disagree": 0}, "mean_difference": -0.367, "mean_absolute_difference_as_percent_of_the_mean_size": 0.5, "mean_absolute_difference_in_changes_between_members_as_percent_of_their_mean_size": 3.5}, "PBEsol against r²SCAN+rVV10": {"on_each_member's_sign": {"agree": 3, "disagree": 0}, "on_each_pair's_order": {"agree": 3, "disagree": 0}, "mean_difference": 0.467, "mean_absolute_difference_as_percent_of_the_mean_size": 0.6, "mean_absolute_difference_in_changes_between_members_as_percent_of_their_mean_size": 7.1}, "LDA against r²SCAN+rVV10": {"on_each_member's_sign": {"agree": 3, "disagree": 0}, "on_each_pair's_order": {"agree": 3, "disagree": 0}, "mean_difference": 2.97, "mean_absolute_difference_as_percent_of_the_mean_size": 3.7, "mean_absolute_difference_in_changes_between_members_as_percent_of_their_mean_size": 4.7}}}]}